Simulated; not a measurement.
{"formula": "WNi9Zn2", "space_group": "P4/mmm", "property": "orbital make-up of the electronic states", "method": {"name": "r²SCAN, with Löwdin's projections of the states", "program": "our DFT code", "known_error": "In our tests on 61 crystals, our DFT code and VASP agreed within 0.05 eV on a centre and 1 point on a share nine times in ten, but another choice of orbitals often changes a share by 10 to 60% of itself, and typically moves a centre by 0.1 eV, or by 0.3 for an early metal's d and 0.7 for a metal's p."}, "notes": ["Our DFT code projects the states on free atoms' orbitals, made orthogonal by Löwdin's method, and our own script averages over energy, so counts and shares are approximate.", "A shell's centre is the mean energy of the middle 80% of its filled states, over all its element's atoms, and its marks are the means around their 10% and 90% points. Its count includes its share of the bonds, so a formally empty shell has one too.", "In our tests against measurement (in arXiv:1505.05245 and arXiv:2007.11150), r²SCAN put the d states of Zn and Cd 1.6 to 3.2 eV too high.", "Energies are from the Fermi level, and states are counted down to −12 eV, or −17 for W 5d and Zn 3d. A shell may have gaps between its marks, so its centre is a mean and needn't be a level. Weight in a distant band can pull a mark far out, and the centre too.", "Densities of states are of both spins, and are converged to about 5%, except beside narrow peaks and in dips. Those at the Fermi level are averaged over about 0.1 eV, so beside a steep edge they take in its tail.", "The rest of the states lies in shells that aren't named, such as most elements' outer s, or in no orbital, as between the atoms. Most metals' empty p shells aren't projected on, so their neighbours' counts and shares take in part of that weight.", "These states are calculated without spin–orbit coupling, which would split W 5d.", "The remaining notes are on the crystal's structure and ground state.", "r²SCAN can give a metal moments that are too large, or that the real one lacks, and can choose the wrong order."], "caution": "The crystal's structure or ground state is in some doubt; see the notes after the results.", "values": {"filled_shells": {"W 5d": {"electrons_per_atom": 5.1, "centre_eV": -4.0, "lower_mark_eV": -5.8, "upper_mark_eV": -1.4}, "Ni 3d": {"electrons_per_atom": 8.9, "centre_eV": -2.1, "lower_mark_eV": -4.0, "upper_mark_eV": -0.7}, "Zn 3d": {"electrons_per_atom": 10.0, "centre_eV": -7.27, "lower_mark_eV": -7.5, "upper_mark_eV": -6.5}}, "states_at_the_fermi_level_per_eV_per_atom": 0.47, "mean_states_per_eV_per_atom_in_ranges_from_the_fermi_level": {"−1.5 to 0 eV": 1.66, "−0.3 to 0 eV": 0.5, "0 to 0.3 eV": 0.54, "0 to 1.5 eV": 0.63}, "shares_at_the_fermi_level_percent": {"Ni 3d": 82, "W 5d": 6, "the rest": 12}, "states_at_the_fermi_level_per_eV_per_atom_of_its_element": {"W 5d": 0.36, "Ni 3d": 0.51, "Zn 3d": 0.01}}, "structure": {"cell": {"a": 3.561, "c": 10.596}, "sites": [["W", "1a", 0, 0, 0], ["Ni", "1c", 0.5, 0.5, 0], ["Ni", "2e", 0, 0.5, 0.5], ["Ni", "2h", 0.5, 0.5, 0.3348], ["Ni", "4i", 0, 0.5, 0.1664], ["Zn", "2g", 0, 0, 0.3367]], "relaxed_in": "r²SCAN", "starting_structure": "a calculated one from the Alexandria database"}, "ground_state": {"method": "r²SCAN", "program": "our DFT code", "energy_above_hull_meV_per_atom": 7, "magnetic_order": "antiferromagnetic", "kind_of_order_is_decided_in_this_method": false}, "notes_on_the_results": {"notes": ["Within 1.5 eV of the Fermi level the density of states, per eV and atom and averaged over about 0.1 eV, is highest (2.44) at −1.30 eV. Within 1.5 eV of the Fermi level it is lowest (0.41) at the upper end of that range.", "The remaining notes are on the crystal's structure and ground state.", "The magnetic order is undecided, since the lowest states are too close to rank with confidence."]}, "run_times": {"this_property": ["Our DFT code, r²SCAN single point with density of states (24 atoms, 300 k-points, 1,296-point k-mesh for the density of states, spin-polarised): 2.2 min on 16 vCPUs (Intel Xeon)."]}}